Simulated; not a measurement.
{"formula": "Ag8Ga2Sn", "space_group": "Imm2", "property": "orbital make-up of the electronic states", "method": {"name": "r²SCAN, with Löwdin's projections of the states", "program": "our DFT code", "known_error": "In our tests on 61 crystals, our DFT code and VASP agreed within 0.05 eV on a centre and 1 point on a share nine times in ten, but another choice of orbitals often changes a share by 10 to 60% of itself, and typically moves a centre by 0.1 eV, or by 0.3 for an early metal's d and 0.7 for a metal's p."}, "notes": ["Our DFT code projects the states on free atoms' orbitals, made orthogonal by Löwdin's method, and our own script averages over energy, so counts and shares are approximate.", "A shell's centre is the mean energy of the middle 80% of its filled states, over all its element's atoms, and its marks are the means around their 10% and 90% points. Its count includes its share of the bonds, so a formally empty shell has one too.", "Energies are from the Fermi level, and states are counted down to −12 eV, or −17 for Ga 4s, Ga 4p, Sn 5s and Sn 5p. A shell may have gaps between its marks, so its centre is a mean and needn't be a level. Weight in a distant band can pull a mark far out, and the centre too.", "Densities of states are of both spins, and are converged to about 5%, except beside narrow peaks and in dips. Those at the Fermi level are averaged over about 0.1 eV, so beside a steep edge they take in its tail.", "The rest of the states lies in shells that aren't named, such as most elements' outer s, or in no orbital, as between the atoms. Most metals' empty p shells aren't projected on, so their neighbours' counts and shares take in part of that weight.", "These states are calculated without spin–orbit coupling, which would split Sn 5p.", "The remaining notes are on the crystal's structure and ground state.", "r²SCAN puts grey tin, the reference for Sn, about 0.1 eV per atom too far below white tin, the metal (against the real difference in Mehl et al., arXiv:2010.07168). So a metal's formation energy can be about 0.1 eV too high for each Sn atom, as our fit to measured intermetallics also finds, with a wide scatter. That changes its energy above the hull only where elemental Sn is a competing phase."], "structure": {"cell": {"a": 4.475, "b": 13.255, "c": 6.697}, "sites": [["Ag", "2a", 0, 0, 0], ["Ag", "2b", 0, 0.5, 0.2287], ["Ag", "4d", 0, 0.1661, 0.7181], ["Ag", "4d", 0, 0.1945, 0.1837], ["Ag", "4d", 0, 0.3609, 0.9127], ["Ga", "4d", 0, 0.3456, 0.4776], ["Sn", "2a", 0, 0, 0.4267]], "relaxed_in": "r²SCAN", "starting_structure": "a calculated one from the Alexandria database"}, "values": {"filled_shells": {"Ag 4d": {"electrons_per_atom": 9.8, "centre_eV": -5.08, "lower_mark_eV": -6.3, "upper_mark_eV": -3.9}, "Ga 4s": {"electrons_per_atom": 1.5, "centre_eV": -6.48, "lower_mark_eV": -8.5, "upper_mark_eV": -1.4}, "Ga 4p": {"electrons_per_atom": 2.6, "centre_eV": -3.14, "lower_mark_eV": -6.4, "upper_mark_eV": -0.4}, "Sn 5s": {"electrons_per_atom": 1.6, "centre_eV": -7.52, "lower_mark_eV": -9.4, "upper_mark_eV": -1.9}, "Sn 5p": {"electrons_per_atom": 3.2, "centre_eV": -3.09, "lower_mark_eV": -6.4, "upper_mark_eV": -0.5}}, "states_at_the_fermi_level_per_eV_per_atom": 0.27, "mean_states_per_eV_per_atom_in_ranges_from_the_fermi_level": {"−1.5 to 0 eV": 0.31, "−0.3 to 0 eV": 0.29, "0 to 0.3 eV": 0.28, "0 to 1.5 eV": 0.24}, "shares_at_the_fermi_level_percent": {"Ga 4p": 35, "Sn 5p": 20, "Ag 4d": 15, "Ga 4s": 6, "Sn 5s": 2, "the rest": 22}, "states_at_the_fermi_level_per_eV_per_atom_of_its_element": {"Ag 4d": 0.055, "Ga 4s": 0.084, "Ga 4p": 0.53, "Sn 5s": 0.074, "Sn 5p": 0.6}}, "ground_state": {"method": "r²SCAN", "program": "our DFT code", "energy_above_hull_meV_per_atom": 50, "magnetic_order": "none"}, "notes_on_the_results": {"notes": ["Within 1.5 eV of the Fermi level the density of states, per eV and atom and averaged over about 0.1 eV, is highest (0.36) at −0.50 eV. Within 1.5 eV of the Fermi level it is lowest (0.21) at +0.70 eV.", "The remaining notes are on the crystal's structure and ground state.", "The crystal's relaxation began in space group C2 with 11 atoms in the primitive cell, and ended within 0.03 Å of the higher symmetry of space group Imm2."]}, "run_times": {"this_property": ["Our DFT code, r²SCAN single point with density of states (11 atoms, 9×9×9 k-mesh, 16×16×16 k-mesh for the density of states): 1.8 min on 16 vCPUs (AMD EPYC)."]}}